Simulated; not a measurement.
{"material": "amorphous SiO₂/largely crystalline HfO₂ with an oxide layer of 75% Ti and 25% Nb", "family": "dipole layers between amorphous silica and largely crystalline hafnia", "design": {"dopant": "Ti", "codopant": "Nb", "share": 25}, "added_cations_1e14_per_cm2": {"Nb": 1.81, "Ti": 5.44}, "method": "Learned potentials made this structure. NEP89 quenched the two films, and PET-MAD relaxed them, and then, with every mass set to 25 u, melted the middle of the stack at 5000 K, held it at 3200 K for 4.5 ps, cooled it to 1400 K in 9 ps and then to 100 K, and relaxed it. r²SCAN at 500 eV (PAW, Γ point, dipole correction) then relaxed it for up to 12 steps, towards 0.12 eV/Å. Atoms tagged 0 stayed where the potentials put them, and those tagged 2 moved as one body. The undoped stacks' and crystalline oxides' values were calculated beforehand in the DFT code, with the same PAW files. A threshold shift is the vacuum step of a blank, which is the same stack with a layer of HfO₂, less this stack's.", "check_against_measurements": "This method missed its check: for six elements, differences between mean shifts were 0.32 V off, where 0.25 was allowed and predicting no change gives 0.44. That supports a large change's direction, and not its size. The other quantities are unchecked. No measured shift was compared for Nb. Measured with Ti alone, in other stacks: about +0.25 V for 1 nm of its oxide (Maeng et al., Applied Physics Letters 96, 082905, 2010).", "limits": "There is no silicon channel, gate metal or fixed charge, and the layer was put at the interface by hand. The potentials have no explicit long-range electrostatics. PET-MAD's energies favour large dipoles more than r²SCAN's do, so it probably exaggerates differences between layers. The slab's free faces can set its gap. The melt's height is fixed by an assumed volume for each oxide, which the added thickness mostly repeats.", "note": "This is one small glass. Its step scatters from glass to glass by 0.6 to 1.2 V, depending on the layer, so only the mean of many is a prediction. A state's shares are as the DFT code divides it among the atoms, and another division would give other shares.", "zero_of_the_shifts": "The blank only adds HfO₂ to HfO₂, which should shift nothing, yet its vacuum step lies 0.26 ± 0.05 V from that of the stack with no layer, for an unknown cause. So the zero of these shifts is unsure by about that much, and those from the blank were mostly more negative than the measured ones. This layer's mean shift is negative from the blank and positive from the stack with no layer, so the calculation doesn't show which way it moves a threshold.", "threshold_shift_of_all_cells_V": {"mean": -0.107, "standard_error": 0.066, "cells": 125, "mean_from_the_stack_with_no_layer": 0.155}, "r2SCAN": {"vacuum_step_hafnia_less_silica_eV": -1.767, "slab_gap_eV": 3.477, "highest_filled_state_shares": {"O": 0.93, "Si": 0.01, "Hf": 0.02, "Ti": 0.04, "Nb": 0.01}, "lowest_empty_state_shares": {"O": 0.21, "Si": 0.0, "Hf": 0.06, "Ti": 0.55, "Nb": 0.18}, "threshold_shift_V": 0.344, "largest_force_left_eV_per_angstrom": 0.11, "dopants": {"Nb": {"effective_coordination_number": 4.54, "oxygen_bond_angstrom": 1.905, "share_of_its_oxygens_on_Si": 0.22, "share_of_its_oxygens_on_Hf": 0.78}, "Ti": {"effective_coordination_number": 4.3, "oxygen_bond_angstrom": 1.872, "share_of_its_oxygens_on_Si": 0.2, "share_of_its_oxygens_on_Hf": 0.76}}, "Si_O_Si_bridges": 42, "oxygens_on_one_Si": 12, "O_O_bonds": 0}, "structure_from_the_learned_potentials": {"cell_angstrom": [10.5, 10.5, 29.0], "elements": "O O Si O O O O O O Si Si O Si Si Si O O O Si O O O Si O O O Si Si O O Si O O O Si O Si O O Si O O O O O Si O Si O Si Si O O Si Si Si O O O O O Si O O O O Si Si O O O O Hf Hf O Hf O O Hf O Hf O O Hf Hf O Hf O Hf O O O O O O Hf O O O O O Hf O Hf O O Hf Hf O O Hf O O O O O O O O O Hf O O O O Hf O O Hf Hf Hf O O Hf O Hf Hf O O O O O Hf O Ti O O Nb Ti O O Ti O O O Ti O Ti O O O O Nb Ti O O O O O", "tags": "1000010001111101010001000001111010010001110111011001110010010001001010101112121211112221212222111111221111212121222121221211221211112222222211221111111111111111111111111", "positions_angstrom": [[5.237, 4.171, 10.214], [2.27, 1.735, 8.43], [4.449, 5.534, 6.233], [8.019, 7.15, 5.24], [8.524, 3.012, 6.464], [0.328, 4.572, 10.54], [5.318, 6.712, 5.492], [0.569, 9.319, 8.68], [6.514, 10.289, 7.73], [2.851, 0.813, 9.634], [2.376, 7.468, 12.061], [5.765, 8.612, 9.726], [0.537, 1.083, 11.574], [10.452, 9.085, 13.208], [6.81, 8.898, 8.548], [7.235, 0.72, 15.786], [5.598, 1.404, 5.867], [8.326, 9.044, 9.173], [6.651, 0.181, 6.132], [6.735, 7.722, 7.438], [9.37, 0.597, 7.884], [6.988, 3.276, 15.362], [8.494, 4.187, 7.577], [1.124, 5.967, 8.356], [9.398, 8.479, 6.931], [2.342, 7.92, 7.209], [1.857, 1.486, 6.842], [9.845, 3.345, 10.201], [3.906, 1.867, 10.315], [2.774, 6.485, 13.262], [9.406, 3.014, 13.0], [7.057, 4.287, 8.278], [10.076, 3.681, 16.525], [2.818, 5.676, 6.139], [5.484, 4.293, 8.622], [4.478, 5.372, 14.86], [4.62, 2.615, 6.365], [8.17, 0.663, 5.695], [8.886, 5.684, 7.161], [5.224, 8.584, 11.25], [1.443, 8.581, 12.77], [7.566, 9.011, 14.451], [1.88, 10.378, 6.61], [3.736, 8.001, 11.377], [10.387, 1.819, 10.279], [1.509, 5.423, 9.86], [4.791, 5.529, 7.828], [2.94, 5.757, 14.665], [9.412, 7.902, 12.689], [1.972, 9.331, 7.844], [1.638, 6.504, 6.889], [8.826, 3.387, 11.489], [1.889, 0.482, 10.905], [3.836, 3.467, 10.699], [9.27, 1.555, 6.56], [6.573, 7.714, 5.818], [1.664, 6.701, 10.831], [0.367, 1.914, 6.283], [4.869, 4.063, 5.633], [3.541, 3.578, 12.29], [4.868, 2.918, 7.967], [9.285, 6.987, 6.279], [3.149, 9.836, 8.836], [8.507, 1.828, 13.674], [9.59, 3.572, 8.605], [6.321, 9.27, 5.346], [7.174, 1.827, 14.596], [9.541, 9.507, 8.187], [10.206, 10.381, 12.234], [3.066, 2.214, 6.045], [2.761, 4.384, 9.865], [0.346, 6.641, 5.887], [4.941, 4.712, 19.578], [8.5, 4.168, 19.631], [3.875, 2.751, 15.168], [3.225, 0.715, 22.223], [6.648, 5.282, 16.919], [8.474, 9.807, 21.744], [7.018, 6.898, 18.185], [6.723, 7.402, 23.757], [8.637, 9.748, 16.176], [1.216, 5.464, 18.103], [8.874, 8.157, 17.918], [4.94, 9.219, 19.744], [10.224, 5.963, 22.234], [3.22, 4.588, 23.708], [8.478, 3.298, 23.33], [3.442, 3.134, 19.811], [4.976, 8.55, 23.328], [5.041, 6.846, 18.758], [1.476, 7.079, 21.942], [4.973, 1.833, 21.937], [4.975, 7.081, 21.939], [3.222, 9.839, 23.691], [4.009, 4.815, 17.696], [8.536, 9.495, 19.646], [1.687, 0.349, 18.207], [4.973, 10.468, 18.083], [1.667, 2.749, 18.049], [10.195, 8.314, 20.026], [10.223, 7.401, 23.757], [3.225, 5.962, 22.234], [3.355, 0.379, 20.13], [1.557, 4.164, 19.644], [3.172, 8.337, 19.688], [10.26, 5.703, 20.147], [6.724, 5.965, 22.231], [3.33, 1.599, 18.514], [10.228, 2.148, 23.751], [6.664, 0.547, 20.119], [8.475, 8.552, 23.329], [5.175, 2.391, 17.621], [8.48, 4.557, 21.751], [1.479, 1.832, 21.932], [1.47, 9.804, 21.744], [3.109, 5.676, 20.066], [6.727, 9.844, 23.7], [1.246, 7.935, 18.165], [4.98, 9.805, 21.745], [10.229, 4.591, 23.708], [1.453, 9.443, 19.601], [3.225, 2.145, 23.757], [6.844, 5.649, 20.04], [7.838, 10.488, 18.055], [4.97, 4.555, 21.752], [4.974, 3.298, 23.332], [3.835, 8.34, 16.945], [6.725, 4.591, 23.702], [5.145, 4.058, 16.168], [8.476, 4.805, 15.774], [3.059, 6.801, 18.027], [6.612, 8.376, 16.777], [8.473, 7.082, 21.94], [10.226, 0.713, 22.224], [6.724, 2.151, 23.753], [1.475, 8.548, 23.328], [6.724, 0.716, 22.225], [3.227, 7.399, 23.76], [10.224, 9.842, 23.699], [8.476, 1.832, 21.937], [2.357, 6.393, 16.031], [6.826, 8.401, 19.747], [1.477, 3.297, 23.33], [1.475, 4.553, 21.749], [2.771, 2.847, 13.79], [9.949, 0.668, 16.892], [5.137, 10.076, 11.843], [6.764, 1.594, 18.481], [4.588, 0.411, 13.362], [10.122, 9.4, 14.758], [5.903, 1.61, 13.627], [5.129, 9.364, 16.458], [10.174, 0.43, 19.851], [2.877, 1.095, 13.358], [6.546, 3.214, 19.665], [0.797, 4.975, 16.254], [10.05, 6.167, 15.94], [10.257, 6.924, 18.669], [9.373, 4.238, 13.998], [0.463, 2.333, 12.729], [6.269, 7.665, 12.102], [7.588, 6.164, 14.476], [7.68, 7.595, 13.376], [0.042, 1.635, 18.234], [8.738, 5.598, 18.177], [1.881, 4.428, 14.636], [4.678, 9.8, 14.742], [8.418, 2.485, 18.275], [10.3, 3.145, 19.733]]}, "structure_after_r2SCAN": {"cell_angstrom": [10.5, 10.5, 29.0], "elements": "O O Si O O O O O O Si Si O Si Si Si O O O Si O O O Si O O O Si Si O O Si O O O Si O Si O O Si O O O O O Si O Si O Si Si O O Si Si Si O O O O O Si O O O O Si Si O O O O Hf Hf O Hf O O Hf O Hf O O Hf Hf O Hf O Hf O O O O O O Hf O O O O O Hf O Hf O O Hf Hf O O Hf O O O O O O O O O Hf O O O O Hf O O Hf Hf Hf O O Hf O Hf Hf O O O O O Hf O Ti O O Nb Ti O O Ti O O O Ti O Ti O O O O Nb Ti O O O O O", "tags": "1000010001111101010001000001111010010001110111011001110010010001001010101112121211112221212222111111221111212121222121221211221211112222222211221111111111111111111111111", "positions_angstrom": [[5.24, 4.19, 10.21], [2.27, 1.735, 8.43], [4.449, 5.534, 6.233], [8.019, 7.15, 5.24], [8.524, 3.012, 6.464], [0.316, 4.611, 10.542], [5.318, 6.712, 5.492], [0.569, 9.319, 8.68], [6.514, 10.289, 7.73], [2.887, 0.809, 9.609], [2.465, 7.514, 11.941], [5.77, 8.542, 9.687], [0.611, 1.078, 11.516], [10.497, 9.053, 13.049], [6.81, 8.898, 8.548], [7.287, 0.762, 15.764], [5.598, 1.404, 5.867], [8.325, 9.049, 9.174], [6.651, 0.181, 6.132], [6.735, 7.722, 7.438], [9.37, 0.597, 7.884], [7.205, 3.311, 15.252], [8.494, 4.187, 7.577], [1.124, 5.967, 8.356], [9.398, 8.479, 6.931], [2.342, 7.92, 7.209], [1.857, 1.486, 6.842], [9.888, 3.343, 10.182], [3.953, 1.852, 10.288], [2.992, 6.522, 13.069], [9.52, 2.964, 12.956], [7.057, 4.287, 8.278], [10.375, 3.692, 16.356], [2.818, 5.676, 6.139], [5.484, 4.293, 8.622], [4.71, 5.31, 14.571], [4.62, 2.615, 6.365], [8.17, 0.663, 5.695], [8.886, 5.684, 7.161], [5.294, 8.618, 11.215], [1.479, 8.551, 12.662], [7.673, 9.178, 14.248], [1.88, 10.378, 6.61], [3.751, 8.219, 11.304], [10.509, 1.846, 10.223], [1.526, 5.406, 9.839], [4.791, 5.529, 7.828], [3.181, 5.76, 14.438], [9.422, 7.925, 12.486], [1.972, 9.331, 7.844], [1.638, 6.504, 6.889], [8.877, 3.29, 11.469], [1.959, 0.457, 10.893], [3.86, 3.448, 10.676], [9.27, 1.555, 6.56], [6.573, 7.714, 5.818], [1.771, 6.712, 10.736], [0.367, 1.914, 6.283], [4.869, 4.063, 5.633], [3.635, 3.549, 12.274], [4.868, 2.918, 7.967], [9.285, 6.987, 6.279], [3.149, 9.836, 8.836], [8.67, 1.764, 13.676], [9.59, 3.572, 8.605], [6.321, 9.27, 5.346], [7.304, 1.841, 14.533], [9.541, 9.507, 8.187], [10.24, 10.385, 12.138], [3.066, 2.214, 6.045], [2.737, 4.317, 9.863], [0.346, 6.641, 5.887], [5.252, 4.725, 19.308], [8.796, 4.196, 19.37], [3.942, 2.728, 15.16], [3.535, 0.748, 21.949], [6.848, 5.282, 16.786], [8.785, 9.839, 21.47], [7.295, 6.926, 17.97], [7.034, 7.434, 23.484], [8.824, 9.752, 16.009], [1.512, 5.533, 17.885], [9.192, 8.196, 17.669], [5.253, 9.287, 19.479], [10.535, 5.995, 21.96], [3.531, 4.621, 23.434], [8.788, 3.331, 23.057], [3.728, 3.166, 19.556], [5.286, 8.582, 23.054], [5.346, 6.839, 18.538], [1.786, 7.111, 21.668], [5.284, 1.866, 21.663], [5.285, 7.114, 21.666], [3.533, 9.872, 23.417], [4.235, 4.86, 17.459], [8.877, 9.5, 19.415], [1.97, 0.409, 17.916], [5.29, 10.532, 17.816], [1.965, 2.816, 17.769], [10.534, 8.328, 19.773], [10.533, 7.434, 23.483], [3.535, 5.994, 21.96], [3.643, 0.42, 19.842], [1.86, 4.194, 19.386], [3.491, 8.391, 19.428], [10.539, 5.726, 19.872], [7.034, 5.998, 21.957], [3.614, 1.664, 18.23], [10.539, 2.181, 23.477], [6.913, 0.595, 19.854], [8.785, 8.585, 23.055], [5.437, 2.477, 17.431], [8.79, 4.59, 21.477], [1.789, 1.865, 21.658], [1.78, 9.837, 21.47], [3.409, 5.706, 19.808], [7.037, 9.877, 23.426], [1.564, 8.001, 17.894], [5.29, 9.838, 21.471], [10.54, 4.623, 23.434], [1.776, 9.506, 19.321], [3.535, 2.178, 23.484], [7.168, 5.681, 19.788], [8.187, 10.53, 17.875], [5.281, 4.587, 21.478], [5.284, 3.33, 23.058], [4.231, 8.366, 16.746], [7.036, 4.624, 23.428], [5.351, 4.083, 15.962], [8.72, 4.838, 15.675], [3.371, 6.846, 17.795], [6.948, 8.442, 16.575], [8.784, 7.114, 21.666], [10.537, 0.746, 21.95], [7.035, 2.184, 23.48], [1.785, 8.581, 23.055], [7.035, 0.748, 21.952], [3.538, 7.431, 23.486], [10.534, 9.875, 23.425], [8.786, 1.865, 21.664], [2.672, 6.427, 15.813], [7.13, 8.45, 19.49], [1.788, 3.33, 23.056], [1.785, 4.586, 21.475], [2.866, 2.79, 13.75], [10.194, 0.727, 16.586], [5.393, 10.143, 11.719], [7.054, 1.626, 18.208], [4.758, 0.457, 13.209], [10.242, 9.296, 14.618], [6.033, 1.699, 13.559], [5.462, 9.438, 16.212], [10.486, 0.45, 19.584], [3.021, 1.058, 13.278], [6.856, 3.242, 19.415], [1.081, 4.996, 16.066], [10.344, 6.18, 15.75], [10.584, 6.972, 18.395], [9.494, 4.232, 13.892], [0.572, 2.304, 12.688], [6.25, 7.633, 12.098], [7.84, 6.311, 14.49], [7.74, 7.668, 13.289], [0.323, 1.693, 17.917], [9.018, 5.622, 17.898], [2.066, 4.488, 14.425], [4.866, 9.787, 14.519], [8.686, 2.547, 17.982], [10.594, 3.168, 19.448]]}, "run_times": ["melt and quench of 2 cells with the learned potential PET-MAD, 64 runs (169 atoms): 2,472 to 5,498 s each on 4 vCPUs (AMD EPYC, Intel Xeon).", "r²SCAN relaxation, 127 runs (169 atoms): 113 to 826 s each on 16 vCPUs (AMD EPYC, Intel Xeon).", "HSE06 single point, 4 runs (169 atoms): 507 to 950 s each on 16 vCPUs (AMD EPYC, Intel Xeon)."]}